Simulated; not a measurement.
{"formula": "GaSe", "space_group": "P6_3mc", "property": "point defect", "of": {"defect": "Se vacancy", "site": ["Se", "2b", "1/3", "2/3", 0.6116]}, "method": {"name": "r²SCAN+rVV10 supercell at one k-point, searched from several starting structures in PBEsol, corrected for its size, and set against HSE06's band edges", "program": "VASP 6.6.1, with our DFT code for the band edges and the permittivity, and pydefect 0.10.1 for the correction", "known_error": "Seven anion vacancies' levels were 0.6 eV from measured ones on average; formation energies were 0.5 eV off for Schottky and Frenkel pairs, nearly all in halides, and a like calculation of neutral oxygen vacancies was 0.8 eV off."}, "notes": ["The remaining notes are on the crystal's structure and ground state.", "The gap in r²SCAN+rVV10 is typically 20 to 30% too narrow, by our tests."], "caution": "Some of these results are doubtful; see the notes after them.", "values": {"host_band_gap_eV": 1.86, "stable_charges": [0, -1, -2], "transition_levels": [{"charges": "0/-1", "above_valence_band_eV": 1.04, "below_conduction_band_eV": 0.82}, {"charges": "-1/-2", "above_valence_band_eV": 1.25, "below_conduction_band_eV": 0.61}], "formation_energy_with_fermi_level_at_valence_band_top_eV": {"0": 1.69, "-1": 2.73, "-2": 3.99}, "formation_energy_with_fermi_level_in_mid_gap_eV": 1.69, "growth_for_these_energies": {"favours_the_defect": "most", "chemical_potentials_from_elements_at_0_K_eV": {"Se": -1.35}, "in_equilibrium_with": ["elemental Ga"]}, "opposite_growth": {"chemical_potentials_from_elements_at_0_K_eV": {"Se": -0.77}, "in_equilibrium_with": ["solid Ga₂Se₃ from the Materials Project"], "adds_to_formation_energy_eV": 0.59}, "unpaired_electrons": {"0": 0, "-1": 1, "-2": 0}, "capture_of_a_carrier": {"charge_before": -1, "captures": "hole", "zero_phonon_line_eV": 1.04, "relaxation_energy_eV": 0.39, "mean_phonon_energy_meV": 18, "huang_rhys_factor": 21.5, "classical_barrier_to_nonradiative_capture_eV": 0.27, "emission_peak_if_radiative_eV": 0.65, "emission_width_at_300_K_eV": 0.34}}, "structure": {"cell": {"a": 3.755, "c": 32.175}, "sites": [["Ga", "2a", 0, 0, 0], ["Ga", "2a", 0, 0, 0.0756], ["Ga", "2b", "1/3", "2/3", 0.2496], ["Ga", "2b", "1/3", "2/3", 0.3252], ["Se", "2a", 0, 0, 0.2137], ["Se", "2a", 0, 0, 0.3612], ["Se", "2b", "1/3", "2/3", 0.464], ["Se", "2b", "1/3", "2/3", 0.6116]], "relaxed_in": "r²SCAN+rVV10", "starting_structure": "a measured one from the Crystallography Open Database"}, "ground_state": {"method": "r²SCAN+rVV10", "program": "our DFT code", "energy_above_hull_meV_per_atom": 0, "magnetic_order": "none"}, "notes_on_the_results": {"notes": ["Charges from +2 to −2 were calculated, in a supercell of 144 atoms whose images lie 11.3 Å apart. There, at one mean-value k-point, away from Γ, VASP relaxed 17 defect structures with PBEsol, and then, with r²SCAN+rVV10, the best at each charge that the defect held. A relaxation stops, often at its first step in the second functional, once it is predicted to gain under 4 meV more in the first or 8 meV in the second, and that gain is counted. One that runs out of steps may have up to 50 meV left. The size correction (after Kumagai and Oba) uses a static permittivity taken as 6.0 to 10.3 by axis. In our DFT code's perturbation theory with r²SCAN a polar vibration is too near zero in frequency to fix the permittivity, and that vibration is taken as real and very soft. Of three sites it is on the one that is lowest at a charge of 0, by 0.00 and 0.00 eV in PBEsol. Its other charges were started only there, and on another site its levels may differ. Of the four sites that Se has, only three were calculated.", "Aligned by the mean electrostatic potential, HSE06's valence-band top lies 0.19 eV below r²SCAN+rVV10's, and its conduction-band bottom 0.26 eV above r²SCAN+rVV10's, whose gap is 1.42 eV with the supercell's settings. Unless it is said below, a deep level stays put while those edges move, so its depth changes by that edge's shift.", "At a charge of 0, its 3 nearest Ga (at first 2.46 Å away) move about 0.25 Å inwards. At a charge of −1, with one unpaired electron and 50% of the atoms' spin on three Ga, its 3 nearest Ga (at first 2.46 Å away) move by 0.3 to 0.6 Å inwards. At a charge of −2, one Ga atom nearby moves 1.0 Å towards the site, and then has 3 Ga at 2.47 to 2.57 Å and 2 Se at 2.92 Å.", "At a charge of −1 the defect can capture a hole from the valence-band top, which frees 1.04 eV. The atoms then move, by 5.3 amu^½ Å in mass-weighted distance, and give 0.39 eV to phonons, so the emission peaks at 0.65 eV. Of that relaxation, 0.05 eV is the correction for the cell's size, mostly for the ions' polarisation beyond it. The motion and its forces are only those within the cell. By the forces that set off that motion, the phonons' mean energy is 18 meV, and so the Huang–Rhys factor is 22. That makes the band 0.20 eV wide at half its height in the cold, and 0.34 eV at 300 K. The two states' parabolas cross 0.27 eV up, which is the classical barrier to capture without light. Any error in HSE06's gap passes into these energies. Stiff modes rule the phonons' mean energy, so the Huang–Rhys factor is a lower bound. In our tests in GaN, this method's emission peaks were 0.15 to 0.9 eV too low.", "The charge −1 is stable by only 0.11 eV, which is within this method's error, so it may not be stable at all. Only the nearest neighbours are listed, so longer bonds may be left out."]}, "run_times": {"this_property": ["Our DFT code, r²SCAN single point, 2 runs (16 atoms): 11 s (36 k-points) and 18 s (200 k-points) on 4 vCPUs (AMD EPYC).", "Our DFT code, r²SCAN single point with band energies, 2 runs (16 atoms, 36 k-points): 21 s (bands at 42 k-points) and 29 s (bands at 3 k-points) on 4 vCPUs.", "Our DFT code, HSE06 single point with band energies (16 atoms, 49 k-points, bands at 3 k-points): 3.7 min on 16 vCPUs (Intel Xeon).", "Our DFT code, r²SCAN single point with band energies (16 atoms, 64 k-points, bands at 4 k-points): 18 s on 4 vCPUs (Intel Xeon 6975P-C).", "Our DFT code, r²SCAN DFPT Γ-point phonons, permittivity and Born charges with their ground state (16 atoms, 64 k-points, 288-point k-mesh for the density and further k-points of its own for the field's response): 3.0 min on 16 vCPUs (AMD EPYC).", "pydefect, finite-size charge corrections, 14 runs: 2 to 3 s each on 4 vCPUs, summing to 32 s.", "Its runs, timed or not, include those on the perfect crystal, and any on an element, but not those behind its hull of competing phases."]}}